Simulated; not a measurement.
{"formula": "MoFeNi2", "space_group": "I4/mmm", "property": "orbital make-up of the electronic states", "method": {"name": "r²SCAN, with Löwdin's projections of the states", "program": "our DFT code", "known_error": "In our tests on 61 crystals, our DFT code and VASP agreed within 0.05 eV on a centre and 1 point on a share nine times in ten, but another choice of orbitals often changes a share by 10 to 60% of itself, and typically moves a centre by 0.1 eV, or by 0.3 for an early metal's d and 0.7 for a metal's p."}, "notes": ["Our DFT code projects the states on free atoms' orbitals, made orthogonal by Löwdin's method, and our own script averages over energy, so counts and shares are approximate.", "A shell's centre is the mean energy of the middle 80% of its filled states, over all its element's atoms, and its marks are the means around their 10% and 90% points. Its count includes its share of the bonds, so a formally empty shell has one too.", "Energies are from the Fermi level, and states are counted down to −12 eV, or −17 for Mo 4d. A shell may have gaps between its marks, so its centre is a mean and needn't be a level. Weight in a distant band can pull a mark far out, and the centre too.", "Densities of states are of both spins, and are converged to about 5%, except beside narrow peaks and in dips. Those at the Fermi level are averaged over about 0.1 eV, so beside a steep edge they take in its tail.", "The rest of the states lies in shells that aren't named, such as most elements' outer s, or in no orbital, as between the atoms. Most metals' empty p shells aren't projected on, so their neighbours' counts and shares take in part of that weight.", "The remaining notes are on the crystal's structure and ground state.", "r²SCAN puts the magnetic metals Cr, Fe and Co too low in energy beside many of their compounds, so one that has been made can seem unstable, most of all where that element is among its competing phases.", "r²SCAN can give a metal moments that are too large, or that the real one lacks, and can choose the wrong order."], "values": {"filled_shells": {"Mo 4d": {"electrons_per_atom": 5.5, "centre_eV": -3.3, "lower_mark_eV": -5.4, "upper_mark_eV": -0.8}, "Fe 3d": {"electrons_per_atom": 6.6, "centre_eV": -3.16, "lower_mark_eV": -5.0, "upper_mark_eV": -0.9}, "Ni 3d": {"electrons_per_atom": 8.8, "centre_eV": -2.48, "lower_mark_eV": -4.3, "upper_mark_eV": -1.1}}, "states_at_the_fermi_level_per_eV_per_atom": 0.69, "mean_states_per_eV_per_atom_in_ranges_from_the_fermi_level": {"−1.5 to 0 eV": 1.01, "−0.3 to 0 eV": 0.61, "0 to 0.3 eV": 0.98, "0 to 1.5 eV": 1.05}, "shares_at_the_fermi_level_percent": {"Ni 3d": 34, "Mo 4d": 33, "Fe 3d": 24, "the rest": 9}, "states_at_the_fermi_level_per_eV_per_atom_of_its_element": {"Mo 4d": 0.91, "Fe 3d": 0.66, "Ni 3d": 0.47}}, "structure": {"cell": {"a": 3.615, "c": 7.326}, "sites": [["Mo", "2a", 0, 0, 0], ["Fe", "2b", 0, 0, 0.5], ["Ni", "4d", 0, 0.5, 0.25]], "relaxed_in": "r²SCAN", "starting_structure": "a calculated one from the Alexandria database"}, "ground_state": {"method": "r²SCAN", "program": "our DFT code", "energy_above_hull_meV_per_atom": 149, "magnetic_order": "ferrimagnetic"}, "notes_on_the_results": {"notes": ["Within 1.5 eV of the Fermi level the density of states, per eV and atom and averaged over about 0.1 eV, is highest (1.82) at the lower end of that range. Within 1.5 eV of the Fermi level it is lowest (0.60) at −0.15 eV."]}, "run_times": {"this_property": ["Our DFT code, r²SCAN single point with density of states (4 atoms, 11×11×11 k-mesh, 20×20×20 k-mesh for the density of states, spin-polarised): 23 s on 16 vCPUs (AMD EPYC)."]}}